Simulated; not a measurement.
{"formula": "LiSb3O8", "space_group": "P2_1/c", "property": "infrared spectrum", "method": {"name": "r²SCAN, from the harmonic vibrations at Γ and the Born charges", "program": "dft", "known_error": "In our tests of r²SCAN on 200 measured infrared and Raman lines of 41 crystals, half of the frequencies were within 1.6% and nine in ten within 7%, soft ones worst, but no intensity was compared with a measurement."}, "notes": ["By symmetry, the optical modes are 15Ag + 15Bg, seen in Raman spectra alone; and 20Au + 19Bu, seen in infrared spectra alone.", "Only a few kinds of bond are examined in naming a mode's motion, so it may also stretch others.", "The lines are at their harmonic, transverse frequencies. Stability away from Γ wasn't calculated. Intensities are areas, averaged over directions and for a mole of the formula as it's written. A relative one has the largest as 100, and is null where symmetry forbids the line. Brackets give the direction of the field that is absorbed. Only the main shares of the kinetic energy are given.", "The values leave out spin–orbit coupling.", "The remaining notes are on the crystal's structure and ground state.", "The gap in r²SCAN is typically 20 to 30% too narrow, by our tests."], "caution": "Some of these results are doubtful; see the notes after them.", "structure": {"cell": {"a": 5.624, "b": 4.721, "c": 10.3, "beta": 96.45}, "sites": [["Li", "2a", 0, 0, 0], ["Sb", "2d", 0.5, 0, 0.5], ["Sb", "4e", 0.2367, 0.0211, 0.7513], ["O", "4e", 0.0139, 0.1903, 0.1764], ["O", "4e", 0.2352, 0.6687, 0.0815], ["O", "4e", 0.2825, 0.2063, 0.9205], ["O", "4e", 0.4785, 0.7176, 0.8259]], "relaxed_in": "r²SCAN", "starting_structure": "a measured one from the Crystallography Open Database"}, "values": {"infrared_active_lines": 39, "strongest_line_cm-1": 489, "its_intensity_km_per_mol": 945, "total_intensity_km_per_mol": 8929, "highest_polar_longitudinal_frequency_cm-1": 844, "lines": [{"frequency_cm-1": 103, "symmetry": "Bg", "relative_intensity": null, "raman_active": true, "kinetic_energy": "Sb 85%, O 15%"}, {"frequency_cm-1": 109, "symmetry": "Ag", "relative_intensity": null, "raman_active": true, "kinetic_energy": "O 69%, Sb 31%"}, {"frequency_cm-1": 112, "symmetry": "Au (∥ b)", "relative_intensity": 0, "raman_active": false, "kinetic_energy": "Sb 74%, O 25%"}, {"frequency_cm-1": 113, "symmetry": "Ag", "relative_intensity": null, "raman_active": true, "kinetic_energy": "Sb 54%, O 46%"}, {"frequency_cm-1": 128, "symmetry": "Bu (⊥ b)", "relative_intensity": 0, "raman_active": false, "kinetic_energy": "Sb 82%, O 16%"}, {"frequency_cm-1": 153, "symmetry": "Au (∥ b)", "relative_intensity": 0, "raman_active": false, "kinetic_energy": "O 60%, Sb 39%"}, {"frequency_cm-1": 163, "symmetry": "Au (∥ b)", "relative_intensity": 3, "raman_active": false, "kinetic_energy": "Sb 64%, O 27%"}, {"frequency_cm-1": 174, "symmetry": "Bu (⊥ b)", "relative_intensity": 6, "raman_active": false, "kinetic_energy": "Sb 80%, O 17%"}, {"frequency_cm-1": 184, "symmetry": "Au (∥ b)", "relative_intensity": 0, "raman_active": false, "kinetic_energy": "Sb 60%, O 26%"}, {"frequency_cm-1": 188, "symmetry": "Bg", "relative_intensity": null, "raman_active": true, "kinetic_energy": "Sb 71%, O 29%"}, {"frequency_cm-1": 190, "symmetry": "Ag", "relative_intensity": null, "raman_active": true, "kinetic_energy": "Sb 74%, O 26%"}, {"frequency_cm-1": 197, "symmetry": "Bg", "relative_intensity": null, "raman_active": true, "kinetic_energy": "O 78%, Sb 22%"}, {"frequency_cm-1": 200, "symmetry": "Bu (⊥ b)", "relative_intensity": 0, "raman_active": false, "kinetic_energy": "Li 55%, Sb 32%", "motion": "stretches Li–O"}, {"frequency_cm-1": 206, "symmetry": "Au (∥ b)", "relative_intensity": 0, "raman_active": false, "kinetic_energy": "Sb 63%, O 21%, Li 16%"}, {"frequency_cm-1": 232, "symmetry": "Ag", "relative_intensity": null, "raman_active": true, "kinetic_energy": "O 80%, Sb 20%"}, {"frequency_cm-1": 234, "symmetry": "Bu (⊥ b)", "relative_intensity": 8, "raman_active": false, "kinetic_energy": "O 47%, Sb 42%"}, {"frequency_cm-1": 241, "symmetry": "Au (∥ b)", "relative_intensity": 8, "raman_active": false, "kinetic_energy": "Li 52%, Sb 28%, O 20%", "motion": "stretches Li–O"}, {"frequency_cm-1": 253, "symmetry": "Bg", "relative_intensity": null, "raman_active": true, "kinetic_energy": "Sb 64%, O 36%"}, {"frequency_cm-1": 254, "symmetry": "Bu (⊥ b)", "relative_intensity": 33, "raman_active": false, "kinetic_energy": "O 45%, Li 38%, Sb 17%", "motion": "stretches Li–O"}, {"frequency_cm-1": 258, "symmetry": "Au (∥ b)", "relative_intensity": 91, "raman_active": false, "kinetic_energy": "O 68%, Sb 17%, Li 16%"}, {"frequency_cm-1": 274, "symmetry": "Bu (⊥ b)", "relative_intensity": 38, "raman_active": false, "kinetic_energy": "O 83%, Sb 16%"}, {"frequency_cm-1": 275, "symmetry": "Au (∥ b)", "relative_intensity": 0, "raman_active": false, "kinetic_energy": "O 83%, Sb 15%"}, {"frequency_cm-1": 279, "symmetry": "Ag", "relative_intensity": null, "raman_active": true, "kinetic_energy": "Sb 59%, O 41%"}, {"frequency_cm-1": 280, "symmetry": "Bg", "relative_intensity": null, "raman_active": true, "kinetic_energy": "O 96%"}, {"frequency_cm-1": 286, "symmetry": "Bu (⊥ b)", "relative_intensity": 43, "raman_active": false, "kinetic_energy": "O 63%, Li 30%"}, {"frequency_cm-1": 288, "symmetry": "Bg", "relative_intensity": null, "raman_active": true, "kinetic_energy": "O 87%"}, {"frequency_cm-1": 294, "symmetry": "Ag", "relative_intensity": null, "raman_active": true, "kinetic_energy": "O 81%, Sb 19%"}, {"frequency_cm-1": 300, "symmetry": "Au (∥ b)", "relative_intensity": 21, "raman_active": false, "kinetic_energy": "Li 49%, O 40%", "motion": "stretches Li–O"}, {"frequency_cm-1": 310, "symmetry": "Bu (⊥ b)", "relative_intensity": 15, "raman_active": false, "kinetic_energy": "Sb 65%, O 30%"}, {"frequency_cm-1": 315, "symmetry": "Au (∥ b)", "relative_intensity": 0, "raman_active": false, "kinetic_energy": "O 54%, Sb 40%"}, {"frequency_cm-1": 333, "symmetry": "Bu (⊥ b)", "relative_intensity": 15, "raman_active": false, "kinetic_energy": "Li 52%, O 25%, Sb 24%", "motion": "stretches Li–O"}, {"frequency_cm-1": 339, "symmetry": "Au (∥ b)", "relative_intensity": 10, "raman_active": false, "kinetic_energy": "Li 39%, Sb 35%, O 26%", "motion": "stretches Li–O"}, {"frequency_cm-1": 346, "symmetry": "Ag", "relative_intensity": null, "raman_active": true, "kinetic_energy": "O 88%"}, {"frequency_cm-1": 368, "symmetry": "Bu (⊥ b)", "relative_intensity": 9, "raman_active": false, "kinetic_energy": "O 97%"}, {"frequency_cm-1": 392, "symmetry": "Bg", "relative_intensity": null, "raman_active": true, "kinetic_energy": "O 100%"}, {"frequency_cm-1": 425, "symmetry": "Bg", "relative_intensity": null, "raman_active": true, "kinetic_energy": "O 96%"}, {"frequency_cm-1": 429, "symmetry": "Ag", "relative_intensity": null, "raman_active": true, "kinetic_energy": "O 97%"}, {"frequency_cm-1": 440, "symmetry": "Bu (⊥ b)", "relative_intensity": 75, "raman_active": false, "kinetic_energy": "O 70%, Sb 22%"}, {"frequency_cm-1": 448, "symmetry": "Au (∥ b)", "relative_intensity": 5, "raman_active": false, "kinetic_energy": "O 61%, Li 26%"}, {"frequency_cm-1": 466, "symmetry": "Au (∥ b)", "relative_intensity": 7, "raman_active": false, "kinetic_energy": "O 66%, Sb 19%"}, {"frequency_cm-1": 477, "symmetry": "Bu (⊥ b)", "relative_intensity": 32, "raman_active": false, "kinetic_energy": "Li 71%, O 25%", "motion": "stretches Li–O"}, {"frequency_cm-1": 489, "symmetry": "Bu (⊥ b)", "relative_intensity": 100, "raman_active": false, "kinetic_energy": "O 70%, Sb 29%"}, {"frequency_cm-1": 490, "symmetry": "Ag", "relative_intensity": null, "raman_active": true, "kinetic_energy": "O 96%", "motion": "stretches Sb–O"}, {"frequency_cm-1": 491, "symmetry": "Bg", "relative_intensity": null, "raman_active": true, "kinetic_energy": "O 93%", "motion": "stretches Sb–O"}, {"frequency_cm-1": 493, "symmetry": "Ag", "relative_intensity": null, "raman_active": true, "kinetic_energy": "O 91%", "motion": "stretches Sb–O"}, {"frequency_cm-1": 504, "symmetry": "Bg", "relative_intensity": null, "raman_active": true, "kinetic_energy": "O 97%", "motion": "stretches Sb–O"}, {"frequency_cm-1": 506, "symmetry": "Au (∥ b)", "relative_intensity": 2, "raman_active": false, "kinetic_energy": "O 56%, Li 42%", "motion": "stretches Li–O"}, {"frequency_cm-1": 509, "symmetry": "Bu (⊥ b)", "relative_intensity": 5, "raman_active": false, "kinetic_energy": "O 83%", "motion": "stretches Sb–O and Li–O"}, {"frequency_cm-1": 535, "symmetry": "Au (∥ b)", "relative_intensity": 0, "raman_active": false, "kinetic_energy": "O 84%", "motion": "stretches Sb–O"}, {"frequency_cm-1": 555, "symmetry": "Ag", "relative_intensity": null, "raman_active": true, "kinetic_energy": "O 98%", "motion": "stretches Sb–O"}, {"frequency_cm-1": 564, "symmetry": "Au (∥ b)", "relative_intensity": 51, "raman_active": false, "kinetic_energy": "O 88%", "motion": "stretches Sb–O"}, {"frequency_cm-1": 567, "symmetry": "Bu (⊥ b)", "relative_intensity": 36, "raman_active": false, "kinetic_energy": "O 87%", "motion": "stretches Sb–O"}, {"frequency_cm-1": 587, "symmetry": "Bg", "relative_intensity": null, "raman_active": true, "kinetic_energy": "O 96%", "motion": "stretches Sb–O"}, {"frequency_cm-1": 602, "symmetry": "Bg", "relative_intensity": null, "raman_active": true, "kinetic_energy": "O 90%", "motion": "stretches Sb–O"}, {"frequency_cm-1": 613, "symmetry": "Ag", "relative_intensity": null, "raman_active": true, "kinetic_energy": "O 94%", "motion": "stretches Sb–O"}, {"frequency_cm-1": 642, "symmetry": "Au (∥ b)", "relative_intensity": 7, "raman_active": false, "kinetic_energy": "O 94%", "motion": "stretches Sb–O"}, {"frequency_cm-1": 643, "symmetry": "Bu (⊥ b)", "relative_intensity": 83, "raman_active": false, "kinetic_energy": "O 92%", "motion": "stretches Sb–O"}, {"frequency_cm-1": 646, "symmetry": "Ag", "relative_intensity": null, "raman_active": true, "kinetic_energy": "O 100%", "motion": "stretches Sb–O"}, {"frequency_cm-1": 681, "symmetry": "Bg", "relative_intensity": null, "raman_active": true, "kinetic_energy": "O 97%", "motion": "stretches Sb–O"}, {"frequency_cm-1": 683, "symmetry": "Bu (⊥ b)", "relative_intensity": 39, "raman_active": false, "kinetic_energy": "O 97%", "motion": "stretches Sb–O"}, {"frequency_cm-1": 687, "symmetry": "Au (∥ b)", "relative_intensity": 18, "raman_active": false, "kinetic_energy": "O 91%", "motion": "stretches Sb–O"}, {"frequency_cm-1": 718, "symmetry": "Bu (⊥ b)", "relative_intensity": 82, "raman_active": false, "kinetic_energy": "O 95%", "motion": "stretches Sb–O"}, {"frequency_cm-1": 719, "symmetry": "Ag", "relative_intensity": null, "raman_active": true, "kinetic_energy": "O 96%", "motion": "stretches Sb–O"}, {"frequency_cm-1": 725, "symmetry": "Au (∥ b)", "relative_intensity": 77, "raman_active": false, "kinetic_energy": "O 95%", "motion": "stretches Sb–O"}, {"frequency_cm-1": 766, "symmetry": "Bg", "relative_intensity": null, "raman_active": true, "kinetic_energy": "O 92%", "motion": "stretches Sb–O"}, {"frequency_cm-1": 781, "symmetry": "Ag", "relative_intensity": null, "raman_active": true, "kinetic_energy": "O 98%", "motion": "stretches Sb–O"}, {"frequency_cm-1": 799, "symmetry": "Au (∥ b)", "relative_intensity": 8, "raman_active": false, "kinetic_energy": "O 91%", "motion": "stretches Sb–O"}, {"frequency_cm-1": 823, "symmetry": "Bu (⊥ b)", "relative_intensity": 16, "raman_active": false, "kinetic_energy": "O 97%", "motion": "stretches Sb–O"}, {"frequency_cm-1": 827, "symmetry": "Bg", "relative_intensity": null, "raman_active": true, "kinetic_energy": "O 97%", "motion": "stretches Sb–O"}]}, "ground_state": {"method": "r²SCAN", "program": "dft", "energy_above_hull_meV_per_atom": 0, "magnetic_order": "none"}, "notes_on_the_results": {"notes": ["The second strongest line, at 258 cm⁻¹, is 91% as strong as the strongest, so a small error could make them change places.", "The Born charges, as means over directions and each element's atoms, are 1.22 for Li, 4.88 for Sb and −1.98 for O. A line's dipole needn't follow from the mean Born charges, since their principal values run from 3.49 to 5.98 for Sb and from −3.17 to −1.25 for O."]}, "run_times": {"this_property": ["r²SCAN DFPT Γ-point phonons, permittivity and Born charges with their ground state (24 atoms, 60 k-points, further k-points of its own for the field's response): 65 s on 16 vCPUs (AMD EPYC)."]}}